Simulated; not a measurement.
{"formula": "Mn2Pd5Pt2", "space_group": "P-1", "property": "magnetic ground state among collinear orders", "method": {"name": "r²SCAN", "program": "dft", "known_error": "On metals of V to Ni other than oxides and halides in our tests, it told rightly whether a magnet has a net moment or is an antiferromagnet in 82 of 96, made strong magnets' net moments 14% too large on average, and gave moments to 13 of 22 that have no magnetic order. Its competing phases and elements may have used any of our builds. Put on one zero, their energies agreed within 0.13 meV per atom in nine of ten, but about one magnetic run in fifty ended in another state."}, "notes": ["The moments are spins alone, and a site's is that within a sphere whose radius is about 0.4 of its atom's shortest bond.", "A label such as Pd2 counts that element's sites, in the structure's order.", "The values with spin–orbit coupling rest on a further run, with no atom moved and the spins started along c. All the others leave it out.", "Plain r²SCAN's moments in the antiferromagnetic metals that we tested were about right where the measured ones are large, but 1 to 2 μB too high where those are about 2 μB or less. Plain r²SCAN also gives moments, small or large, to many metals that have no magnetic order."], "caution": "Some of these results are doubtful; see the notes after them.", "values": {"magnetic_order": "antiferromagnetic", "kind_of_order_is_decided_in_this_method": true, "net_moment_μB_per_formula_unit": 0.0, "site_moments_μB": {"Mn": [4.08, -4.08], "Pd2": [0.07, -0.07], "Pd3": [0.07, -0.07]}, "with_spin_orbit": {"sizes_of_spin_moments_μB": {"Mn": 4.07}}, "without_it_on_the_same_k_points": {"sizes_of_spin_moments_μB": {"Mn": 4.08}}, "list_of_orders": [{"order": "the ground state's order (spins opposed in half of the Mn–Mn pairs at 2.86 Å, none at 3.76 Å and all at 5.49 Å)", "energy_meV_per_magnetic_atom": -75}, {"order": "spins opposed in all of the Mn–Mn pairs at 2.86 Å, all at 3.76 Å and all at 5.49 Å", "energy_meV_per_magnetic_atom": -73}, {"order": "spins opposed in all of the Mn–Mn pairs at 2.86 Å, none at 3.76 Å and all at 5.49 Å", "energy_meV_per_magnetic_atom": -68}, {"order": "spins opposed in half of the Mn–Mn pairs at 2.86 Å, none at 3.76 Å and none at 5.49 Å", "energy_meV_per_magnetic_atom": -63}, {"order": "parallel spins", "energy_meV_per_magnetic_atom": 0}]}, "structure": {"cell": {"a": 4.771, "b": 4.823, "c": 6.137, "alpha": 83.43, "beta": 75.33, "gamma": 80.13}, "sites": [["Mn", "2i", 0.1238, 0.215, 0.5588], ["Pd", "1a", 0, 0, 0], ["Pd", "2i", 0.2228, 0.4489, 0.1154], ["Pd", "2i", 0.4392, 0.8942, 0.2265], ["Pt", "2i", 0.3202, 0.6658, 0.6615]], "relaxed_in": "r²SCAN", "starting_structure": "a calculated one from the Alexandria database"}, "ground_state": {"method": "r²SCAN", "program": "dft", "energy_above_hull_meV_per_atom": 30}, "notes_on_the_results": {"notes": ["By their coarse meshes of k-points, the list's energies can be several meV off.", "Spins are opposed in all of the Mn–Mn pairs at 2.80 Å and in none at 2.89 Å. The spins form (110) layers 1.1 to 2.4 Å apart, two up and two down.", "This is the lowest state found from 17 collinear starts. The list's distances and energies, per Mn, are from rougher runs with fewer k-points, on the structure relaxed from parallel spins. With the two compared states relaxed and with the full k-points, this state lies 78 meV per Mn below parallel spins. The list leaves out further states, from −63 up."]}}